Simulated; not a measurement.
{"material": "Co₂Si on 4H-SiC(000-1)", "family": "contacts to silicon carbide", "design": {"semiconductor": "4H-SiC", "face": "(000-1)", "contact": "Co2Si"}, "name": "Co₂Si on 4H-SiC(000-1)", "semiconductor": "4H-SiC", "semiconductor_face": "(000-1)", "contact": "Co2Si", "contact_structure": "Co₂Si type", "contact_space_group": "Pnma", "spin": "collinear, started from parallel moments", "terminating_element": null, "segregated_element": null, "method": "Periodic cells of alternating semiconductor and contact, each with two interfaces and its own orientation of the contact, which takes the strain. The learned potential PET-MAD chose each cell's endings and arrangement. Our DFT code then relaxed all but the semiconductor's middle in r²SCAN (PAW, 480 eV). A barrier joins r²SCAN's Fermi level to the bulk's HSE06 band edges through the electrostatic potential in that middle, with spin–orbit coupling in the valence edge. It is the named face's, and the interface energy is the mean of that face's and the opposite one's. The interface energy is against the bulk semiconductor and the strained contact, whose strain energy is r²SCAN's, at the chemical potentials given, which are in the middle of any range that is left free, and against the pure element for any added atoms. What any stress in that crystal adds to their difference is taken out. The comparison with measurements doesn't test that strain energy. The interface energy with no reservoir has each cell at the potentials that favour it least, of those that the two crystals allow. A relaxation has settled once its forces are under 0.12 eV/Å and the next step promises under 0.03 eV, or once they are under 0.35 eV/Å and two steps have gained under 0.03 eV.", "check_against_measurements": {"summary": "This method failed its comparison with measurements on such contacts. Against 8 published barriers of cleanly laid or reacted contacts on bare 6H-SiC, it was 0.39 eV off (root mean square), and 0.18 eV too high on average. Seven more, on oxygen-covered 3C-SiC, were 0.71 eV too low. Over all 15, the difference between two contacts was 0.51 eV off, which is worse than the 0.41 eV of predicting none, and had the right sign in only 12 of 23 pairs that differ by 0.2 eV or more. Most compounds, and interface energies, are unchecked. The calculated gaps are 0.11 to 0.14 eV under the measured ones in Hara's thesis (Kyoto University). So these values are this method's, and aren't known to be a real contact's.", "properties": {}}, "notes": ["with one cell, the barrier is that of the arrangement found, and another search could give a different one", "on this polar face the barrier is rough, as the potential's slope in the semiconductor's middle is followed in a straight line to the face", "every interface is clean and at 0 K; the search lets the outer 3 to 4 Å of each crystal mix, which for a reactive metal can take up most or all of the contact, as that may be only 11 Å thick", "the search is short and can miss the lowest arrangement, and the barriers have no image lowering or band bending", "the k-mesh is shifted to leave out the zone's centre, so states at a band's very edge aren't sampled; a negative barrier means that the Fermi level lies in the band, and its size is rough", "VASP supplied the band edges' small steps from the k-mesh to the true extrema, and the spin–orbit shift", "the search could add or remove outer atoms, so the element that meets the contact needn't be the one that usually ends this face"], "electron_barrier_eV": 1.3, "hole_barrier_eV": 1.84, "hse06_band_gap_eV": 3.14, "interface_energy_J_per_m2": 1.85, "interface_energy_with_no_reservoir_J_per_m2": 2.24, "values_are": "means over the cells", "cells_without_a_result": 0, "barrier_standard_error_eV": 0.27, "barrier_standard_error_is": "from the 0.27 eV by which such a contact's cells usually scatter", "chemical_potentials_against_the_elements_eV": {"Si": -0.36, "C": -0.36, "Co": -0.32}, "cells": [{"contact_face": "(011)", "contact_strains_percent": [1.3, -4.9], "area_angstrom2": 73.7, "formula": "C72Co62Si113", "electron_barrier_eV": 1.3, "hole_barrier_eV": 1.84, "interface_energy_J_per_m2": 1.85, "rough_electron_barrier_at_the_opposite_face_eV": 1.52, "k_mesh": [4, 4, 1], "largest_force_eV_per_angstrom": 0.102, "relaxation_settled": true, "thickest_mixed_layer_angstrom": 0.0, "contact_atoms": 94, "contact_atoms_over_3.6_angstrom_from_the_semiconductors": 64, "structure_from_the_learned_potential": {"lattice_angstrom": [[9.227, 0.0, 0.0], [4.614, 7.991, 0.0], [-0.832, 0.672, 35.599]], "species": ["Co", "Co", "Co", "Co", "Co", "Co", "Co", "Co", "Co", "Co", "Co", "Co", "Co", "Co", "Si", "Si", "Si", "Si", "Co", "Co", "Si", "Co", "Co", "Si", "Si", "Si", "Co", "Co", "Si", "Si", "Si", "Si", "Si", "Si", "Si", "Si", "Si", "C", "C", "C", "C", "C", "C", "C", "C", "C", "Si", "Si", "Si", "Si", "Si", "Si", "Si", "Si", "Si", "C", "C", "C", "C", "C", "C", "C", "C", "C", "Si", "Si", "Si", "Si", "Si", "Si", "Si", "Si", "Si", "C", "C", "C", "C", "C", "C", "C", "C", "C", "Si", "Si", "Si", "Si", "Si", "Si", "Si", "Si", "Si", "C", "C", "C", "C", "C", "C", "C", "C", "C", "Si", "Si", "Si", "Si", "Si", "Si", "Si", "Si", "Si", "C", "C", "C", "C", "C", "C", "C", "C", "C", "Si", "Si", "Si", "Si", "Si", "Si", "Si", "Si", "Si", "C", "C", "C", "C", "C", "C", "C", "C", "C", "Si", "Si", "Si", "Si", "Si", "Si", "Si", "Si", "Si", "C", "C", "C", "C", "C", "C", "C", "C", "C", "Si", "Si", "Si", "Si", "Si", "Si", "Si", "Si", "Si", "C", "C", "C", "C", "C", "C", "C", "C", "C", "Si", "Si", "Si", "Si", "Si", "Si", "Si", "Si", "Si", "Co", "Co", "Co", "Co", "Co", "Co", "Co", "Co", "Co", "Co", "Si", "Si", "Si", "Si", "Si", "Si", "Si", "Si", "Co", "Co", "Co", "Co", "Co", "Co", "Co", "Co", "Co", "Co", "Co", "Co", "Co", "Co", "Co", "Co", "Si", "Si", "Si", "Si", "Si", "Si", "Si", "Si", "Co", "Co", "Co", "Co", "Co", "Co", "Co", "Co", "Co", "Co", "Co", "Co", "Co", "Co", "Co", "Co", "Si", "Si", "Si", "Si", "Si", "Si", "Si", "Si"], "cartesian_positions_angstrom": [[5.727, 0.972, -15.922], [3.418, 5.029, -15.828], [6.512, 7.527, -15.826], [8.897, 3.568, -15.818], [3.458, 1.53, -14.907], [8.102, 1.193, -14.833], [5.762, 5.17, -14.859], [6.622, 3.044, -14.824], [10.437, 5.558, -14.736], [8.843, 7.289, -14.747], [2.035, 3.349, -14.542], [4.35, 7.005, -14.412], [1.255, 0.989, -13.884], [8.105, 4.894, -13.859], [5.46, 1.322, -13.746], [9.186, 2.907, -13.666], [6.693, 6.909, -13.652], [3.156, 5.195, -13.543], [11.256, 7.618, -12.98], [4.461, 3.156, -12.898], [9.492, 6.306, -12.752], [3.548, 0.449, -12.692], [7.275, 2.297, -12.67], [6.322, 4.39, -12.648], [8.739, 0.459, -12.609], [2.346, 2.389, -12.524], [4.59, 5.955, -11.951], [7.517, 6.132, -11.741], [10.827, 7.987, -10.576], [4.617, 2.712, -10.539], [7.647, 2.614, -10.465], [3.077, 0.083, -10.44], [1.557, 2.682, -10.361], [3.076, 5.312, -10.358], [9.202, 5.338, -10.343], [9.23, 0.04, -10.325], [6.148, 5.272, -10.227], [4.668, 0.914, -9.867], [9.204, 3.544, -9.821], [10.767, 6.219, -9.806], [4.613, 6.226, -9.757], [1.542, 0.909, -9.737], [3.093, 3.563, -9.737], [7.676, 0.865, -9.72], [6.138, 3.515, -9.715], [7.685, 6.261, -9.712], [4.636, 0.901, -7.937], [10.765, 6.221, -7.891], [9.218, 3.551, -7.895], [7.68, 0.884, -7.862], [3.086, 3.556, -7.863], [1.541, 0.896, -7.857], [6.148, 3.536, -7.851], [7.688, 6.234, -7.851], [4.605, 6.215, -7.841], [9.233, 7.12, -7.272], [10.759, 4.441, -7.266], [3.092, 1.773, -7.265], [7.689, 4.446, -7.255], [9.224, 1.782, -7.251], [12.298, 7.097, -7.244], [6.144, 7.109, -7.243], [6.149, 1.77, -7.237], [4.618, 4.444, -7.234], [6.149, 1.773, -5.35], [7.692, 4.441, -5.355], [9.231, 7.112, -5.364], [9.226, 1.781, -5.355], [10.762, 4.442, -5.362], [12.301, 7.102, -5.348], [3.085, 1.774, -5.362], [4.614, 4.441, -5.343], [6.15, 7.108, -5.346], [7.69, 0.888, -4.721], [9.228, 3.554, -4.722], [10.762, 6.217, -4.725], [1.54, 0.893, -4.725], [3.074, 3.551, -4.726], [4.614, 6.217, -4.717], [4.614, 0.888, -4.718], [6.154, 3.553, -4.721], [7.692, 6.219, -4.727], [7.69, 0.888, -2.832], [9.227, 3.552, -2.832], [10.765, 6.215, -2.832], [1.538, 0.888, -2.832], [3.076, 3.552, -2.832], [4.614, 6.215, -2.832], [4.614, 0.888, -2.832], [6.152, 3.552, -2.832], [7.69, 6.215, -2.832], [0.0, 0.0, -2.209], [1.538, 2.664, -2.209], [3.076, 5.327, -2.209], [3.076, 0.0, -2.209], [4.614, 2.664, -2.209], [6.152, 5.327, -2.209], [6.152, 0.0, -2.209], [7.69, 2.664, -2.209], [9.227, 5.327, -2.209], [0.0, 0.0, -0.315], [1.538, 2.664, -0.315], [3.076, 5.327, -0.315], [3.076, 0.0, -0.315], [4.614, 2.664, -0.315], [6.152, 5.327, -0.315], [6.152, 0.0, -0.315], [7.69, 2.664, -0.315], [9.227, 5.327, -0.315], [7.69, 0.888, 0.315], [9.227, 3.552, 0.315], [10.765, 6.215, 0.315], [1.538, 0.888, 0.315], [3.076, 3.552, 0.315], [4.614, 6.215, 0.315], [4.614, 0.888, 0.315], [6.152, 3.552, 0.315], [7.69, 6.215, 0.315], [7.69, 0.888, 2.203], [9.227, 3.552, 2.203], [10.765, 6.215, 2.203], [1.538, 0.888, 2.203], [3.076, 3.552, 2.203], [4.614, 6.215, 2.203], [4.614, 0.888, 2.203], [6.152, 3.552, 2.203], [7.69, 6.215, 2.203], [6.152, 1.776, 2.826], [7.69, 4.44, 2.826], [9.227, 7.103, 2.826], [9.227, 1.776, 2.826], [10.765, 4.44, 2.826], [12.303, 7.103, 2.826], [3.076, 1.776, 2.826], [4.614, 4.44, 2.826], [6.152, 7.103, 2.826], [6.157, 1.772, 4.722], [7.691, 4.442, 4.723], [9.227, 7.1, 4.714], [9.224, 1.778, 4.732], [10.759, 4.447, 4.717], [12.304, 7.111, 4.729], [3.069, 1.766, 4.703], [4.618, 4.438, 4.707], [6.155, 7.096, 4.723], [7.695, 0.894, 5.396], [9.221, 3.559, 5.374], [10.764, 6.225, 5.361], [1.532, 0.876, 5.36], [3.076, 3.545, 5.303], [4.614, 6.212, 5.353], [4.608, 0.884, 5.33], [6.156, 3.548, 5.352], [7.697, 6.214, 5.376], [3.079, 3.536, 7.156], [4.609, 0.891, 7.199], [6.151, 3.545, 7.234], [4.608, 6.195, 7.235], [1.527, 0.861, 7.246], [10.767, 6.242, 7.252], [9.219, 3.571, 7.27], [7.708, 6.214, 7.278], [7.69, 0.896, 7.314], [1.548, 2.655, 7.782], [3.067, 5.285, 7.797], [4.597, 2.665, 7.806], [6.156, 5.318, 7.846], [3.082, 0.01, 7.874], [6.127, 0.035, 7.882], [9.258, 5.346, 7.92], [4.615, 7.949, 7.922], [7.679, 2.69, 7.943], [1.667, 2.768, 9.611], [12.112, 5.066, 9.643], [4.642, 2.42, 9.677], [6.129, 5.291, 9.706], [3.084, 0.136, 9.763], [5.954, 0.353, 9.78], [9.518, 5.352, 9.83], [4.705, 7.758, 9.832], [7.588, 2.819, 9.873], [11.323, 6.645, 10.91], [1.46, 1.176, 11.083], [5.635, 3.694, 11.114], [4.34, 5.709, 11.079], [6.564, 6.859, 11.131], [9.457, 3.236, 11.13], [7.841, 0.922, 11.188], [7.807, 4.868, 11.198], [3.182, 3.28, 11.234], [9.015, 7.171, 11.31], [3.504, 1.152, 12.147], [10.257, 5.208, 12.23], [4.727, 7.513, 12.288], [7.262, 2.834, 12.326], [6.304, 0.44, 12.912], [4.19, 4.533, 13.028], [10.171, 2.174, 13.084], [7.807, 6.158, 13.074], [5.056, 2.456, 13.206], [12.08, 6.5, 13.205], [1.941, 0.057, 13.387], [8.833, 3.97, 13.411], [6.456, 4.458, 13.975], [11.296, 4.174, 13.983], [4.334, 0.17, 14.016], [8.739, 0.531, 14.146], [7.233, 2.263, 14.477], [5.015, 6.298, 14.365], [9.812, 6.018, 14.384], [2.883, 2.029, 14.418], [11.188, 7.944, 15.22], [4.284, 3.974, 15.242], [7.404, 6.551, 15.271], [9.701, 2.564, 15.306], [12.054, 5.858, 15.4], [5.106, 1.869, 15.427], [8.28, 4.341, 15.501], [1.387, 0.352, 15.504], [9.366, 6.996, 16.385], [2.435, 3.012, 16.387], [5.648, 5.442, 16.352], [7.94, 1.424, 16.438], [6.473, 3.387, 16.547], [13.403, 7.363, 16.513], [10.315, 4.793, 16.528], [3.4, 0.767, 16.53], [5.824, 1.047, 17.423], [3.506, 5.046, 17.42], [7.946, 5.366, 17.456], [1.012, 1.364, 17.467], [8.761, 3.167, 17.637], [6.452, 7.151, 17.626], [11.249, 6.87, 17.65], [4.316, 2.858, 17.626], [8.062, 0.792, 18.619], [5.753, 4.821, 18.548], [8.926, 7.41, 18.601], [1.956, 3.447, 18.569], [4.348, 6.735, 18.697], [6.684, 2.754, 18.717], [9.85, 5.244, 18.723], [2.896, 1.192, 18.699], [10.875, 7.875, 19.812], [3.877, 3.885, 19.702], [7.123, 6.29, 19.625], [9.473, 2.33, 19.624]]}, "structure_relaxed_in_r2scan": {"lattice_angstrom": [[9.227, 0.0, 0.0], [4.614, 7.991, 0.0], [-0.773, 0.76, 35.713]], "species": ["Co", "Co", "Co", "Co", "Co", "Co", "Co", "Co", "Co", "Co", "Co", "Co", "Co", "Co", "Si", "Si", "Si", "Si", "Co", "Co", "Si", "Co", "Co", "Si", "Si", "Si", "Co", "Co", "Si", "Si", "Si", "Si", "Si", "Si", "Si", "Si", "Si", "C", "C", "C", "C", "C", "C", "C", "C", "C", "Si", "Si", "Si", "Si", "Si", "Si", "Si", "Si", "Si", "C", "C", "C", "C", "C", "C", "C", "C", "C", "Si", "Si", "Si", "Si", "Si", "Si", "Si", "Si", "Si", "C", "C", "C", "C", "C", "C", "C", "C", "C", "Si", "Si", "Si", "Si", "Si", "Si", "Si", "Si", "Si", "C", "C", "C", "C", "C", "C", "C", "C", "C", "Si", "Si", "Si", "Si", "Si", "Si", "Si", "Si", "Si", "C", "C", "C", "C", "C", "C", "C", "C", "C", "Si", "Si", "Si", "Si", "Si", "Si", "Si", "Si", "Si", "C", "C", "C", "C", "C", "C", "C", "C", "C", "Si", "Si", "Si", "Si", "Si", "Si", "Si", "Si", "Si", "C", "C", "C", "C", "C", "C", "C", "C", "C", "Si", "Si", "Si", "Si", "Si", "Si", "Si", "Si", "Si", "C", "C", "C", "C", "C", "C", "C", "C", "C", "Si", "Si", "Si", "Si", "Si", "Si", "Si", "Si", "Si", "Co", "Co", "Co", "Co", "Co", "Co", "Co", "Co", "Co", "Co", "Si", "Si", "Si", "Si", "Si", "Si", "Si", "Si", "Co", "Co", "Co", "Co", "Co", "Co", "Co", "Co", "Co", "Co", "Co", "Co", "Co", "Co", "Co", "Co", "Si", "Si", "Si", "Si", "Si", "Si", "Si", "Si", "Co", "Co", "Co", "Co", "Co", "Co", "Co", "Co", "Co", "Co", "Co", "Co", "Co", "Co", "Co", "Co", "Si", "Si", "Si", "Si", "Si", "Si", "Si", "Si"], "cartesian_positions_angstrom": [[5.657, 1.011, -15.996], [3.346, 5.075, -15.914], [6.495, 7.49, -15.831], [8.825, 3.518, -15.847], [3.413, 1.507, -14.906], [7.994, 1.149, -14.828], [5.596, 5.119, -14.699], [6.599, 3.06, -14.816], [10.371, 5.499, -14.712], [8.885, 7.296, -14.783], [2.039, 3.366, -14.631], [4.34, 7.031, -14.489], [1.238, 1.008, -13.923], [8.095, 4.879, -13.852], [5.486, 1.262, -13.776], [9.165, 2.884, -13.706], [6.716, 6.938, -13.638], [3.19, 5.153, -13.584], [11.283, 7.568, -12.938], [4.479, 3.127, -12.895], [9.459, 6.333, -12.742], [3.555, 0.482, -12.682], [7.252, 2.272, -12.657], [6.349, 4.349, -12.584], [8.749, 0.487, -12.623], [2.325, 2.404, -12.558], [4.605, 5.964, -11.985], [7.515, 6.121, -11.724], [10.832, 7.982, -10.569], [4.615, 2.703, -10.536], [7.649, 2.62, -10.459], [3.08, 0.089, -10.443], [1.554, 2.691, -10.378], [3.074, 5.312, -10.363], [9.2, 5.334, -10.337], [9.23, 0.046, -10.332], [6.152, 5.279, -10.203], [4.673, 0.909, -9.856], [9.205, 3.548, -9.816], [10.768, 6.217, -9.804], [4.607, 6.229, -9.76], [1.543, 0.912, -9.745], [3.093, 3.562, -9.743], [7.682, 0.871, -9.714], [6.136, 3.519, -9.703], [7.684, 6.269, -9.704], [4.64, 0.9, -7.937], [10.764, 6.219, -7.889], [9.215, 3.551, -7.898], [7.68, 0.885, -7.862], [3.085, 3.553, -7.868], [1.541, 0.899, -7.867], [6.145, 3.536, -7.846], [7.685, 6.236, -7.848], [4.605, 6.214, -7.839], [9.233, 7.12, -7.265], [10.76, 4.44, -7.264], [3.094, 1.771, -7.263], [7.688, 4.448, -7.251], [9.226, 1.781, -7.248], [12.3, 7.098, -7.238], [6.142, 7.114, -7.238], [6.151, 1.771, -7.227], [4.613, 4.444, -7.229], [6.152, 1.772, -5.347], [7.693, 4.438, -5.356], [9.231, 7.109, -5.362], [9.225, 1.781, -5.356], [10.763, 4.44, -5.364], [12.301, 7.096, -5.346], [3.084, 1.772, -5.362], [4.611, 4.441, -5.343], [6.15, 7.108, -5.344], [7.692, 0.883, -4.718], [9.23, 3.554, -4.719], [10.762, 6.214, -4.721], [1.538, 0.894, -4.724], [3.073, 3.549, -4.723], [4.616, 6.216, -4.714], [4.615, 0.887, -4.717], [6.152, 3.553, -4.718], [7.692, 6.216, -4.725], [7.69, 0.888, -2.832], [9.227, 3.552, -2.832], [10.765, 6.215, -2.832], [1.538, 0.888, -2.832], [3.076, 3.552, -2.832], [4.614, 6.215, -2.832], [4.614, 0.888, -2.832], [6.152, 3.552, -2.832], [7.69, 6.215, -2.832], [0.0, 0.0, -2.209], [1.538, 2.664, -2.209], [3.076, 5.327, -2.209], [3.076, 0.0, -2.209], [4.614, 2.664, -2.209], [6.152, 5.327, -2.209], [6.152, 0.0, -2.209], [7.69, 2.664, -2.209], [9.227, 5.327, -2.209], [0.0, 0.0, -0.315], [1.538, 2.664, -0.315], [3.076, 5.327, -0.315], [3.076, 0.0, -0.315], [4.614, 2.664, -0.315], [6.152, 5.327, -0.315], [6.152, 0.0, -0.315], [7.69, 2.664, -0.315], [9.227, 5.327, -0.315], [7.69, 0.888, 0.315], [9.227, 3.552, 0.315], [10.765, 6.215, 0.315], [1.538, 0.888, 0.315], [3.076, 3.552, 0.315], [4.614, 6.215, 0.315], [4.614, 0.888, 0.315], [6.152, 3.552, 0.315], [7.69, 6.215, 0.315], [7.69, 0.888, 2.203], [9.227, 3.552, 2.203], [10.765, 6.215, 2.203], [1.538, 0.888, 2.203], [3.076, 3.552, 2.203], [4.614, 6.215, 2.203], [4.614, 0.888, 2.203], [6.152, 3.552, 2.203], [7.69, 6.215, 2.203], [6.152, 1.776, 2.826], [7.69, 4.44, 2.826], [9.227, 7.103, 2.826], [9.227, 1.776, 2.826], [10.765, 4.44, 2.826], [12.303, 7.103, 2.826], [3.076, 1.776, 2.826], [4.614, 4.44, 2.826], [6.152, 7.103, 2.826], [6.156, 1.773, 4.723], [7.692, 4.448, 4.724], [9.228, 7.1, 4.716], [9.224, 1.78, 4.735], [10.757, 4.449, 4.716], [12.304, 7.115, 4.733], [3.067, 1.77, 4.703], [4.619, 4.438, 4.709], [6.151, 7.096, 4.727], [7.694, 0.899, 5.395], [9.221, 3.563, 5.366], [10.766, 6.226, 5.358], [1.532, 0.876, 5.355], [3.073, 3.55, 5.291], [4.61, 6.209, 5.355], [4.602, 0.885, 5.319], [6.16, 3.55, 5.344], [7.697, 6.22, 5.374], [3.078, 3.541, 7.142], [4.61, 0.89, 7.187], [6.162, 3.551, 7.23], [4.609, 6.191, 7.246], [1.519, 0.861, 7.248], [10.767, 6.243, 7.254], [9.225, 3.577, 7.266], [7.709, 6.217, 7.283], [7.69, 0.901, 7.319], [1.553, 2.657, 7.767], [3.063, 5.28, 7.799], [4.6, 2.67, 7.769], [6.158, 5.318, 7.85], [3.077, 0.018, 7.876], [6.123, 0.04, 7.869], [9.259, 5.351, 7.919], [4.608, 7.945, 7.928], [7.692, 2.699, 7.938], [1.662, 2.717, 9.596], [12.131, 5.064, 9.651], [4.662, 2.443, 9.623], [6.124, 5.276, 9.714], [3.036, 0.093, 9.77], [5.916, 0.363, 9.759], [9.533, 5.36, 9.834], [4.646, 7.767, 9.846], [7.654, 2.819, 9.874], [11.301, 6.654, 10.879], [1.441, 1.166, 11.074], [5.701, 3.616, 11.1], [4.367, 5.665, 11.098], [6.541, 6.846, 11.164], [9.515, 3.298, 11.127], [7.757, 0.912, 11.166], [7.812, 4.885, 11.207], [3.223, 3.232, 11.144], [9.034, 7.195, 11.304], [3.478, 1.127, 12.136], [10.214, 5.253, 12.236], [4.676, 7.544, 12.267], [7.364, 2.82, 12.334], [6.265, 0.451, 12.94], [4.088, 4.502, 13.034], [10.134, 2.208, 13.088], [7.823, 6.232, 13.081], [5.066, 2.463, 13.152], [12.038, 6.52, 13.208], [1.88, 0.118, 13.405], [8.819, 4.022, 13.45], [6.409, 4.496, 13.933], [11.225, 4.217, 14.082], [4.28, 0.21, 14.075], [8.668, 0.559, 14.176], [7.239, 2.358, 14.53], [5.022, 6.351, 14.344], [9.833, 6.108, 14.391], [2.93, 2.123, 14.366], [11.184, 8.017, 15.249], [4.315, 4.036, 15.262], [7.406, 6.584, 15.288], [9.715, 2.604, 15.332], [12.079, 5.937, 15.435], [5.12, 1.936, 15.443], [8.284, 4.384, 15.542], [1.384, 0.394, 15.536], [9.358, 7.041, 16.416], [2.446, 3.06, 16.399], [5.639, 5.509, 16.403], [7.938, 1.472, 16.487], [6.468, 3.435, 16.609], [13.412, 7.41, 16.564], [10.311, 4.842, 16.55], [3.388, 0.827, 16.539], [5.801, 1.098, 17.478], [3.496, 5.102, 17.482], [7.918, 5.4, 17.531], [0.999, 1.399, 17.534], [8.805, 3.234, 17.679], [6.501, 7.225, 17.687], [11.279, 6.937, 17.651], [4.344, 2.941, 17.634], [8.076, 0.833, 18.698], [5.769, 4.876, 18.652], [8.962, 7.47, 18.64], [1.99, 3.513, 18.623], [4.415, 6.78, 18.776], [6.721, 2.796, 18.773], [9.843, 5.286, 18.786], [2.914, 1.248, 18.752], [10.829, 7.975, 19.869], [3.863, 3.989, 19.774], [7.159, 6.356, 19.725], [9.487, 2.385, 19.69]]}}], "notes_on_the_results": {"notes": ["the search could add or remove atoms at the chemical potentials given, as if from a reservoir, and the interface energy includes what that gained; had the two crystals been their only source, with pure elements left over, the same cells would give 2.24 J/m², or less if those elements reacted in turn", "the learned potential has no spin; in r²SCAN the moments were started parallel, and some may have turned over; no other start was tried, though another order may lie lower, and the real crystal may be antiferromagnetic or nonmagnetic"]}, "run_times": ["structure search with the learned potential PET-MAD (247 atoms): 1,558 s on 16 vCPUs (AMD EPYC).", "r²SCAN relaxation in our DFT code (247 atoms): 1,650 s on 16 vCPUs (AMD EPYC).", "r²SCAN single point in our DFT code (247 atoms): 4,610 s on 60 vCPUs (Intel Xeon).", "r²SCAN relaxation of the bulk contact, strained and unstrained, in our DFT code (12 atoms): 208 s on 4 vCPUs (AMD EPYC)."]}